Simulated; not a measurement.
{"material": "amorphous Si₇₉B₂₁ oxynitride with 29% N", "nominal_atomic_percent": {"B": 7.91, "N": 18.08, "O": 44.26, "Si": 29.75}, "how_its_cells_were_made": "The learned potential PET-MAD-S 1.6 cooled 6 melts of about 100 atoms (starting temperature 3800 to 4500 K) at 110 to 120 K/ps, with its pressure corrected to DFT's, to 45% of their starting temperature, and then to 300 K in a few ps. VASP, in r²SCAN+rVV10 without spin, then relaxed each glass's atoms and volume at 0 K. Springs kept the hot anions from pairing. So fast a quench leaves more disorder than a real glass has, and the composition may really crystallise or unmix.", "caution": "Some of these results are doubtful; see the notes after them.", "cells": 6, "density": {"method": "The volume that VASP's r²SCAN+rVV10 gave after the learned potential's quench.", "known_error": "It was 4% from the measured density (root mean square) in 45 oxide glasses and dense films.", "g_per_cm3": 2.38}, "thermal_conductivity": {"method": "Calculated by the harmonic theory of Allen and Feldman, in r²SCAN+rVV10 without spin, by our plane-wave PAW DFT code. That relaxed each cell's atoms again at its volume, to 0.003 eV/Å, and found its force constants by perturbation theory, at 500 eV and Γ. They were interpolated to 4×4×4 wavevectors, with the long-ranged forces of the Born charges. A mode's diffusivity sums its couplings to the others by the heat flux, and we gave that sum's delta function a Gaussian's standard deviation of 1.7 to 1.8 meV, which is four spacings of the lower half of the modes. The modes have Bose–Einstein statistics, and the structure is frozen at every temperature. Anharmonicity, the long free paths of sound waves, any electrons' heat and a film's interfaces are left out.", "known_error": "It usually reads low, and it failed its check on films. For about 55 bulk oxide glasses at room temperature, it gave a median 0.8 of the measured value, and 0.65 to 1.1 for eight in ten. About a quarter of those were measured as diffusivities, which we multiplied by our own heat capacities. For 19 oxide and nitride films the median was 0.8 too, but that range was 0.5 to 1.6, and it predicted the changes between one laboratory's films no better than assuming none. In–Zn and In–Ga–Zn oxides read 0.45 to 0.75, and no oxide of Hf or Zr could be checked. Other temperatures are nearly unchecked, and the cold values can be much lower still, as Si₃N₄'s was at 100 K.", "numerical_tests": "In tests on three to fourteen oxide cells each, other k-points, a higher cutoff or HSE06 moved the value at 300 K by under 2%. Twice the atoms moved Al₂O₃'s by 2%, and SiO₂'s by −1 ± 8%. VASP's force constants, with our own sum, agreed within 3% in two cells.", "at_300_k_w_per_m_k": 0.939, "its_standard_error_over_the_cells": 0.02, "by_cell_at_300_k_w_per_m_k": {"1": 0.947, "2": 0.921, "3": 0.99, "4": 0.958, "5": 0.964, "6": 0.856}, "thermal_diffusivity_at_300_k_mm2_per_s": 0.533, "by_temperature_w_per_m_k": {"100 K": 0.418, "150 K": 0.612, "200 K": 0.753, "250 K": 0.859, "300 K": 0.939, "400 K": 1.05, "500 K": 1.12, "600 K": 1.17}}, "minimum_thermal_conductivity": {"method": "Cahill and Pohl's formula, for comparison, with the speeds of sound from Voigt's averages of VASP's r²SCAN+rVV10 elastic constants. For those a learned potential proposed how the ions follow a strain.", "known_error": "For about 75 oxides and nitrides, the value at 300 K was a median 1.0 times the measured one, and 0.7 to 1.6 for eight in ten. Such cells' Young's moduli average about a fifth under the measured ones, so the speeds are probably a tenth low.", "longitudinal_and_transverse_speeds_km_per_s": [6.9, 4.05], "at_300_k_w_per_m_k": 1.2, "at_high_temperature_w_per_m_k": 1.5}, "thermodynamics": {"method": "Our harmonic sums over the same r²SCAN+rVV10 modes of our DFT code, at constant volume.", "known_error": "They weren't checked against measurements. They leave out anharmonicity, expansion, the glass transition and the configurational entropy.", "heat_capacity_j_per_g_k": {"100 K": 0.235, "150 K": 0.388, "200 K": 0.523, "250 K": 0.641, "300 K": 0.742, "400 K": 0.898, "500 K": 1.01, "600 K": 1.08}, "vibrational_entropy_at_300_k_j_per_k_and_mole_of_atoms": 12.2, "zero_point_energy_mev_per_atom": 112.0}, "vibrations": {"method": "Our sums over the same harmonic r²SCAN+rVV10 modes and Allen–Feldman diffusivities of our DFT code, with the cells pooled. A participation ratio is 1 where all atoms share a mode's energy equally.", "known_error": "They weren't checked against measurements. In four cells of various glasses, VASP's wavenumbers agreed within about 5 cm⁻¹ (root mean square). So small a cell describes the lowest band poorly, and overstates a localised mode's participation ratio.", "columns": ["per cent of the modes", "their mean diffusivity in mm²/s", "per cent of the conductivity at 300 K", "their mean participation ratio at Γ", "per cent of the infrared intensity at Γ, by the Born charges of every cell"], "by_wavenumber_per_cm": {"0 to 100": [3.9, 1.045, 13.5, 0.39, 0.0], "100 to 200": [10.0, 0.773, 24.8, 0.46, 0.2], "200 to 300": [11.2, 0.639, 21.4, 0.46, 0.8], "300 to 400": [12.2, 0.528, 17.2, 0.47, 2.9], "400 to 500": [10.8, 0.378, 9.5, 0.45, 6.6], "500 to 600": [6.7, 0.315, 4.1, 0.39, 3.7], "600 to 700": [7.0, 0.315, 3.5, 0.31, 3.6], "700 to 800": [7.1, 0.284, 2.5, 0.32, 6.1], "800 to 900": [7.0, 0.192, 1.3, 0.27, 11.2], "900 to 1000": [5.9, 0.14, 0.6, 0.16, 14.7], "1000 to 1100": [6.6, 0.211, 0.8, 0.18, 21.8], "1100 to 1200": [5.4, 0.22, 0.5, 0.16, 10.4], "1200 to 1300": [2.7, 0.165, 0.1, 0.09, 5.3], "1300 to 1400": [1.8, 0.141, 0.1, 0.07, 5.4], "1400 to 1500": [1.0, 0.137, 0.0, 0.04, 4.0], "1500 to 1600": [0.4, 0.102, 0.0, 0.03, 1.4], "1700 to 1800": [0.1, 0.037, 0.0, 0.02, 0.6], "1800 to 1900": [0.1, 0.03, 0.0, 0.02, 0.2], "1900 to 2000": [0.1, 0.033, 0.0, 0.02, 0.8], "2000 to 2100": [0.1, 0.052, 0.0, 0.02, 0.2]}}, "dielectric_response": {"method": "Perturbation theory in r²SCAN+rVV10 by our DFT code, on a shifted 2×2×2 mesh, with the ions' part from the harmonic modes at Γ. One soft mode can dominate that part in a cell, so these are medians over every cell.", "known_error": "These weren't themselves checked against measurements. In 356 oxide cells both constants were a median 2% above those of a method in VASP, whose static constant erred by about 25% against measured oxides. That one was 1.6 to 1.8 times too high for five of nine films with much La or Zr, and only 0.4 to 0.6 of the four highest measured constants, those of Nb₂O₅, SrTa₂O₆, LaLuO₃ and a bismuth borate.", "electronic_dielectric_constant": 2.63, "static_dielectric_constant": 4.85, "mean_born_charges_e": {"B": 2.06, "N": -1.98, "O": -1.72, "Si": 3.23}}, "notes_on_the_results": {"caution": ["In these cells, as last relaxed in r²SCAN+rVV10 by our DFT code, boron has only two neighbours within 2 Å at 5 of 48 sites. The learned potential's fast quench often leaves such atoms, which a real glass needn't have. In r²SCAN+rVV10, cells with them typically have a harmonic mode at 1,800 to 2,100 cm⁻¹, which cells without them lack."]}, "run_times": ["r²SCAN+rVV10 relaxation, perturbation theory with a field and Allen–Feldman sums in our DFT code, 6 runs (98 to 101 atoms): 374 to 441 s each on 16 vCPUs (AMD EPYC)."]}